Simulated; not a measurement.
{"formula": "WGe2", "space_group": "Pnma", "property": "lattice thermal conductivity", "of": {"temperature_K": 600}, "method": {"name": "the phonons' Boltzmann equation with three-phonon, four-phonon and isotope scattering but none by electrons, and wave-like tunnelling between branches, on forces from r²SCAN", "program": "The DFT code, phono3py 4.13 and FourPhonon 1.3, with our own scripts for the force constants", "known_error": "In our test on six metals, against the lattice's part in published calculations that have the electrons' scattering, three came within 15% and three were about 2 to 4 times too high, and four carbides and nitrides that we checked for their high values were 4 to 9 times too high."}, "notes": ["The conductivity is a mean over directions, for the perfect lattice as it is at 0 K, whether or not that survives to this temperature.", "The force constants were fitted to the forces in 118 randomly displaced supercells, without the long-range forces of Born charges, which need a gap.", "In r²SCAN the crystal has no gap, or one of under 0.1 eV. Heat that electrons carry, which is most of a good metal's, is left out, and so is their scattering of phonons. In our test, InAs, InSb and black phosphorus, whose calculated gaps are under 0.1 eV, came within 13% of their measured conductivities. Cu, TiC and θ-TaN came within 15% of the lattice's part in published calculations that have that scattering, but W was 4 times as high. Al was about 2 to 3.5 times as high as published even without it. TiN, HfN, TaC and NbC, which were checked for their high values, were 4 to 9 times as high as published lattice parts.", "The strongest bonds set the cubic forces' share, which says little of a loosely held atom.", "The carriers' medians are weighted by the heat that each mode carries, and that of the free path needn't be the product of the other two. These medians follow whichever modes still carry the heat, so more scattering can raise them.", "Branches are counted from the lowest at each wavevector.", "The phonons' mesh has 945 wavevectors, and a listed mode's share of the heat is that of all its equivalent wavevectors together. The modes nearest Γ also stand for the longer waves that the mesh misses, so their shares, and those of the lowest frequencies, depend on the mesh.", "Tunnelling between branches is in the conductivity, and is left out of the shares of the heat and of the medians.", "The grains' walls are taken to scatter every phonon. The values by axis within one grain have the bulk crystal's tunnelling.", "An element's sites are numbered in the order in which the structure lists them.", "The heat capacity and the diffusivity too are the vibrations' alone.", "The supercells' electrons are smeared by 0.2 eV, which weakens any anomaly that comes from the Fermi surface.", "Wavevectors q are in the reciprocal axes of the conventional cell.", "The values leave out spin–orbit coupling."], "caution": "The crystal's structure or ground state is in some doubt; see the notes after the results.", "structure": {"cell": {"a": 6.377, "b": 3.466, "c": 8.539}, "sites": [["W", "4c", 0.2486, 0.25, 0.1706], ["Ge", "4c", 0.0645, 0.25, 0.8685], ["Ge", "4c", 0.1337, 0.25, 0.4598]], "relaxed_in": "r²SCAN", "starting_structure": "a calculated one from the Materials Project"}, "values": {"conductivity_W_per_m_K": 8.4, "conductivity_by_axis_W_per_m_K": {"a": 7.0, "b": 10, "c": 8.2}, "isotopically_pure_conductivity_W_per_m_K": 8.8, "conductivity_in_100_nm_grains_W_per_m_K": 6.2, "conductivity_by_axis_within_one_100_nm_grain_W_per_m_K": {"a": 5.0, "b": 7.5, "c": 6.0}, "frequency_below_which_heat_is_carried_in_100_nm_grains_cm-1": {"50%": 104, "90%": 183}, "percent_of_heat_by_the_lowest_three_branches_in_100_nm_grains": 51, "lattice_thermal_diffusivity_mm2_per_s": 3.2, "isochoric_heat_capacity_MJ_per_m3_K": 2.59, "heat_carriers": {"median_free_path_nm": 21, "median_speed_km_per_s": 2.7, "median_lifetime_ps": 7.9, "percent_of_heat_capacity_that_carries_half_the_heat": 2.6}, "frequency_below_which_heat_is_carried_cm-1": {"50%": 90, "90%": 172}, "percent_of_heat_by_frequency_cm-1": {"0 to 40": 16, "40 to 60": 13, "60 to 80": 15, "80 to 100": 14, "100 to 120": 13, "120 to 140": 11, "140 to 160": 5, "160 to 180": 5, "180 to 200": 4, "over 200": 4}, "percent_of_heat_by_branch": {"1": 22, "2": 15, "3": 24, "4": 6, "5": 6, "6": 3, "7 to 36": 24}, "modes_that_carry_the_most_heat": [{"branch": 3, "at": "q = (0, 1/15, 0)", "equivalent_wavevectors": 2, "frequency_cm-1": 33, "speed_km_per_s": 5.1, "lifetime_ps": 88, "percent_of_heat": 2.7}, {"branch": 3, "at": "q = (1/9, 0, 0)", "equivalent_wavevectors": 2, "frequency_cm-1": 30, "speed_km_per_s": 5.1, "lifetime_ps": 67, "percent_of_heat": 1.8}, {"branch": 1, "at": "q = (1/9, 1/15, 0)", "equivalent_wavevectors": 4, "frequency_cm-1": 26, "speed_km_per_s": 3.0, "lifetime_ps": 95, "percent_of_heat": 1.5}, {"branch": 3, "at": "q = (1/9, 0, 1/7)", "equivalent_wavevectors": 4, "frequency_cm-1": 44, "speed_km_per_s": 5.4, "lifetime_ps": 28, "percent_of_heat": 1.4}, {"branch": 3, "at": "q = (1/9, 1/15, 1/7)", "equivalent_wavevectors": 8, "frequency_cm-1": 57, "speed_km_per_s": 5.3, "lifetime_ps": 15, "percent_of_heat": 1.3}, {"branch": 1, "at": "q = (1/9, 1/15, 1/7)", "equivalent_wavevectors": 8, "frequency_cm-1": 32, "speed_km_per_s": 3.0, "lifetime_ps": 42, "percent_of_heat": 1.2}, {"branch": 3, "at": "q = (0, 0, 1/7)", "equivalent_wavevectors": 2, "frequency_cm-1": 32, "speed_km_per_s": 5.8, "lifetime_ps": 36, "percent_of_heat": 1.1}, {"branch": 3, "at": "q = (0, 1/15, 1/7)", "equivalent_wavevectors": 4, "frequency_cm-1": 47, "speed_km_per_s": 5.4, "lifetime_ps": 20, "percent_of_heat": 1.1}], "heat_capacity_weighted_anharmonic_linewidth_percent_of_frequency": 0.65, "cubic_forces_at_classical_thermal_displacements_percent_of_harmonic": 17, "four_phonon_percent_of_heat_carrying_phonons_scattering": 9, "tunnelling_percent_of_conductivity": 3}, "ground_state": {"method": "r²SCAN", "program": "dft", "energy_above_hull_meV_per_atom": 69, "magnetic_order": "none"}, "notes_on_the_results": {"notes": ["The conductivity would be 12% higher without four-phonon scattering, and unchanged in the relaxation-time approximation.", "Our own correction for the longest sound waves, which phono3py's mesh samples poorly, gives 8% of the conductivity.", "Tunnelling isn't calculated again for the mean values without four-phonon scattering, with one isotope of each element and in grains, but is held at 0.21 W/(m K).", "By the fitted force constants, the lowest optical mode at Γ is 104 cm⁻¹, moving the atoms mostly along a, with 52% of its kinetic energy on Ge (30% on Ge2 and 23% on Ge1) and 48% on W; and the lowest mode of the waves that double the cell, at q = (0, 0, 1/2), is 63 cm⁻¹, moving the atoms mostly along a, with 55% of its kinetic energy on W and 45% on Ge (23% on Ge2 and 22% on Ge1).", "A separate calculation of its harmonic spectrum, by frozen waves, found no imaginary mode at its own wavevectors.", "The remaining notes are on the crystal's structure and ground state.", "Learned potentials relaxed some other structures of this formula and put them higher, and DFT didn't calculate them, so one may still be lower."]}, "run_times": {"this_property": ["Drawing of randomly displaced supercells: 2 s on 4 vCPUs (AMD EPYC).", "r²SCAN single point, 122 runs: from 22 s (48 atoms, 21 k-points) to 99 s (60 atoms, 48 k-points) on 16 vCPUs (AMD EPYC), summing to 84 min.", "phono3py and FourPhonon, phonon Boltzmann transport with three-phonon scattering and randomly sampled four-phonon processes, after a fit of force constants to given forces (12 atoms, 945 three-phonon q-points): 5.6 min on 16 vCPUs (Intel Xeon).", "Together these used 24 vCPU-hours."]}}